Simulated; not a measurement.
{"fragment": "Ru(cyclo[CH2CHCHCHCHCH])", "formula": "RuC6H7", "face": "CsCl-type RuSi(110)", "about": "Part of a network of reactions for the thermal atomic layer deposition of RuSi on itself. The slab was cut from the crystal at rev-vdW-DF2's lattice (a = 2.931 Å), and is 6.3 Å thick, with its lowest 50% of atoms held and Ru and Si outermost. In rev-vdW-DF2 it had the lowest surface energy of 8 endings of 5 low-index faces that aren't polar, each in its smallest cell, at chemical potentials midway between those of the film's equilibria with its two neighbouring solids. In rev-vdW-DF2's tests of this slab with Cl, CO and an adatom, a finer k-mesh than the energies' moved an energy of adsorption by up to 0.03 eV (1.5%), a wider cell (where the site was the same) by 0.02 eV (1.1%), and more held layers by 0.04 eV (2.2%), where the percentages are of those energies' mean size. The film is taken to be this form of the crystal, though it may grow in another, or be amorphous.", "method": "Plane-wave PAW DFT. rev-vdW-DF2 made the structures and vibrations, from starts that learned potentials proposed, and r²SCAN+rVV10, optB88-vdW and RPBE are single points on those structures. optB88-vdW is close kin to rev-vdW-DF2, so their agreement shows little, and RPBE has no dispersion, so it binds large fragments too weakly. A star marks what is adsorbed. Each fragment is alone in its cell on a clean face, where a film that grows is crowded and rough. Energies are electronic, with no zero-point energy unless they say so. The slab is Ru32Si32, with its lowest 32 atoms held, in a cell of 0.97 nm² by 25 Å, with a dipole correction. Its k-mesh is 2×2 shifted for structures and 3×3 for energies, which are extrapolated from a Gaussian smearing of 0.2 eV. Each energy had a search for lower electronic states. rev-vdW-DF2's also tested for a magnet, and the other methods have spin only where it found one. Free molecules and solids were relaxed in rev-vdW-DF2 too, in cells and meshes of their own, and each method has one cutoff for them and the slab. Atoms count as bonded within 1.22 times the sum of their covalent radii plus 0.1 Å, and hollows of different stacking aren't told apart. Wavenumbers are with the slab held still, so by the reduced mass the stretch of a bond to one of its atoms is too low, by up to about half where that atom is much the lighter.", "search": "The learned potential PET-MAD relaxed 112 starts, which were made by docking it at random sites. It then tried 96 changes to the lowest. Another learned potential relaxed 144 more starts. DFT relaxed 5 of the proposed structures.", "known_errors": ["Against 9 binding energies of H, O and small molecules on Ru, Rh and Ir, derived from measurements, the mean absolute error was 0.33 eV (29% of the mean size) in rev-vdW-DF2, 0.49 (43%) in r²SCAN+rVV10, 0.33 (29%) in optB88-vdW and 0.29 (25%) in RPBE. In rev-vdW-DF2, all of them were too strong. RPBE's error is mostly that of NH₃ and two alkanes, which it binds too weakly or not at all. In rev-vdW-DF2, 7 differences between them of over 0.2 eV (0.61 on average) were 25% off, and 100% had the right sign. So rev-vdW-DF2 missed our pass mark (0.2 eV and 25%, with differences under 50% off and 85% right in sign). Trends between faces are barely tested. No measured case had a halogen, a precursor or a large ligand, or was on Mo or a compound.", "In all 26 whole reactions that were checked against tabulated enthalpies (of metal halides, carbonyls and RuO₄), all four methods put the way from the gaseous precursor to the film too far uphill, by a mean 1.6 to 1.9 eV a molecule (47% to 57% of the mean size). Their spread doesn't show this error, and how it's shared among the steps is unknown.", "A random 75 early fragments were searched again, about three times as hard and from another seed. In rev-vdW-DF2 that found a state over 0.1 eV lower (3% of a mean formation energy) in 6 of them, by at most 0.8 eV. The larger ones among them had had about 50 to 65 starts on PET-MAD, where later ones have 112."], "formation_energy_eV": {"reaction": "Ru(solid) + 6 CH4(g) → Ru(cyclo[CH2CHCHCHCHCH])* + 8.5 H2(g)", "rev-vdW-DF2": 6.16, "r²SCAN+rVV10": 6.79, "optB88-vdW": 6.12, "RPBE": 7.66, "range": "1.54 eV, 23% of their mean size (0.67 eV without RPBE)", "signs": "agree"}, "in_rev-vdW-DF2": {"bonded": "Ru to 2 Ru and 2 Si", "bonds_to_the_slab_Å": {"Ru1–Si(s)": [2.31, 2.44], "Ru1–Ru(s)": [2.76, 2.87]}, "own_bonds_Å": {"Ru1–C2": 2.22, "Ru1–C4": 2.21, "C2–C4": 1.42, "Ru1–C6": 2.19, "C4–C6": 1.42, "C6–C8": 1.51, "Ru1–C11": 2.21, "C8–C11": 1.51, "Ru1–C13": 2.2, "C2–C13": 1.43, "C11–C13": 1.42}, "bader_charge_e": -0.11, "bader_charges_e": {"Ru1": 0.0, "C2": -0.09, "C4": -0.08, "C6": -0.1, "C8": 0.06, "C11": -0.1, "C13": -0.09}, "work_function_eV": {"clean": 5.14, "with_it": 4.18}, "d_band_centre_of_the_bonded_atoms_when_clean_eV": -1.33, "largest_move_of_a_slab_atom_Å": 0.15, "wavenumbers_cm-1": "37 51 60 103 120 137 278 325 347 354 432 537 565 567 752 804 826 866 893 900 923 938 983 1009 1072 1118 1119 1145 1261 1302 1374 1405 1407 1433 1464 2818 2977 3073 3075 3083 3091 3097", "poses_and_their_eV_above_it_on_the_structures_mesh": [["Ru to 2 Ru and 2 Si", 0.0], ["Ru to 2 Ru and 2 Si; C to 1 Ru", 0.24], ["Ru to 2 Ru and 2 Si", 0.28], ["Ru to 2 Ru and 2 Si; C to 1 Ru (×2)", 0.7]], "structure_Å": "Ru1 0.00 0.00 1.74; C2 -0.72 -0.82 3.68; H3 -1.42 -1.65 3.78; C4 -1.22 0.51 3.52; H5 -2.30 0.67 3.45; C6 -0.30 1.55 3.26; H7 -0.68 2.55 3.03; C8 1.13 1.41 3.73; H9 1.77 2.16 3.25; H10 1.23 1.56 4.83; C11 1.56 0.01 3.31; H12 2.61 -0.19 3.13; C13 0.68 -1.07 3.54; H14 1.03 -2.10 3.49; Si(s) 0.95 1.49 0.07; Si(s) -0.91 -1.11 -0.07; Ru(s) -1.64 1.40 -0.14; Ru(s) 1.77 -0.99 -0.13"}, "run_times": ["a search for a fragment's poses with the learned potential PET-MAD (78 atoms): 344 s on 16 vCPUs (AMD EPYC).", "relaxations with a learned potential, and not DFT (78 atoms): 19 s on one shared H100.", "rev-vdW-DF2 relaxation of a slab, 6 runs (64 to 78 atoms): 22 to 217 s each on 16 vCPUs (AMD EPYC).", "rev-vdW-DF2 single point on a slab, with a search for lower electronic states, 3 runs (64 to 78 atoms): 13 to 256 s each on 16 vCPUs (AMD EPYC).", "r²SCAN+rVV10 single point on a slab, with a search for lower electronic states, 2 runs (64 to 78 atoms): 79 to 89 s each on 16 vCPUs (AMD EPYC).", "optB88-vdW single point on a slab, with a search for lower electronic states, 2 runs (64 to 78 atoms): 22 to 71 s each on 16 vCPUs (AMD EPYC).", "RPBE single point on a slab, with a search for lower electronic states, 2 runs (64 to 78 atoms): 19 to 26 s each on 16 vCPUs (AMD EPYC).", "rev-vdW-DF2 force constants of an adsorbate by finite differences in the DFT code, 3 runs (78 atoms): 256 to 435 s each on 16 vCPUs (AMD EPYC)."]}